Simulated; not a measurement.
{"formula": "SrPb5Br12", "space_group": "C2/m", "property": "Bader charges", "method": {"name": "r²SCAN+rVV10, with Bader's analysis of the density", "program": "our DFT code", "known_error": "In our tests on over 100 crystals, our DFT code's and VASP's mean charges of an element differed by 0.01 e in the median, and by about 0.3 e at most, in perchlorates, where our DFT code's match a calculation with all the electrons."}, "notes": ["Sites are numbered by element in the order of the structure's list, and are given only where an element's atoms differ by 0.05 e or more.", "A Bader charge is not an oxidation state: in a salt it's usually smaller, and in an alloy it also counts how the atoms share the space.", "Our own script averages the atoms' charges, and gives any maximum of the density on a bond between two like atoms of a non-metal or metalloid to those atoms.", "The values leave out spin–orbit coupling.", "The remaining notes are on the crystal's structure and ground state.", "Without spin–orbit coupling, the gap in r²SCAN+rVV10 of a halide of Tl or Pb is typically about 10% too narrow.", "With spin–orbit coupling a gap in r²SCAN+rVV10 is usually too narrow, so it needn't be nearer the real one than the gap without."], "values": {"mean_charges_e": {"Sr": 1.58, "Pb": 1.2, "Br": -0.63}, "charges_of_unlike_sites_e": {"Br1": -0.6, "Br2": -0.66, "Br3": -0.66, "Br4": -0.6}, "mean_basin_volumes_Å3": {"Sr": 19.5, "Pb": 25.5, "Br": 40.1}}, "structure": {"cell": {"a": 7.703, "b": 13.342, "c": 12.635, "beta": 101.73}, "sites": [["Sr", "2a", 0, 0, 0], ["Pb", "2d", 0, 0.5, 0.5], ["Pb", "4g", 0, 0.3333, 0], ["Pb", "4h", 0, 0.1669, 0.5], ["Br", "4i", 0.1224, 0, 0.3672], ["Br", "4i", 0.2902, 0, 0.8686], ["Br", "8j", 0.2108, 0.1671, 0.1314], ["Br", "8j", 0.1225, 0.3333, 0.3675]], "relaxed_in": "r²SCAN+rVV10", "starting_structure": "a calculated one from the Alexandria database"}, "ground_state": {"method": "r²SCAN+rVV10", "program": "our DFT code", "energy_above_hull_meV_per_atom": 42, "magnetic_order": "none"}, "run_times": {"this_property": ["Our DFT code, r²SCAN+rVV10 single point with Bader charges (18 atoms, 63 k-points): 19 s on 16 vCPUs (Intel Xeon)."]}}